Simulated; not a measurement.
{"material": "amorphous Ga₃₀Ge₁₄As₆Te₅₀", "nominal_atomic_percent": {"As": 6.0, "Ga": 30.0, "Ge": 14.0, "Te": 50.0}, "how_its_cells_were_made": "A learned potential (a NEP) cooled 6 melts of about 100 atoms (starting temperature 1200 K) at 0.7 K/ps, under 0.3 GPa, and another, PET-MAD, annealed them. VASP, in r²SCAN+rVV10 without spin, then relaxed each glass's atoms and volume at 0 K. The melts were cooled under a load, which was chosen to bring six trial glasses near their measured densities. So fast a quench leaves more disorder than a real glass has, and the composition may really crystallise or unmix.", "cells": 6, "density": {"method": "The volume that VASP's r²SCAN+rVV10 gave after the learned potential's quench.", "known_error": "It was about 4% under the measured density in 32 chalcogenide glasses and films.", "g_per_cm3": 5.32}, "thermal_conductivity": {"method": "Calculated by the harmonic theory of Allen and Feldman, in r²SCAN+rVV10 without spin, by our plane-wave PAW DFT code. That relaxed each cell's atoms again at its volume, to 0.003 eV/Å, and found its force constants by perturbation theory, at 420 eV and Γ. They were interpolated to 4×4×4 wavevectors, with the long-ranged forces of the Born charges. Those forces are left out in cell 4, where the filled and empty levels at that k-point, which may be a defect's, lie within 0.5 eV, and the levels there are smeared by 0.05 eV. A mode's diffusivity sums its couplings to the others by the heat flux, and we gave that sum's delta function a Gaussian's standard deviation of 0.37 to 0.39 meV, which is four spacings of the lower half of the modes. The modes have Bose–Einstein statistics, and the structure is frozen at every temperature. Anharmonicity, the long free paths of sound waves, any electrons' heat and a film's interfaces are left out.", "known_error": "It usually reads low, and it failed its check on changes. For about 35 chalcogenide glasses and films at room temperature, it gave a median of about 0.75 of the measured value, and 0.6 to 1.15 for eight in ten. Most bulk selenides read about 0.7, as did Ge₂Sb₂Te₅, the best-measured film, while one laboratory's films and two Te-rich glasses mostly read high. It followed the changes among bulk Ge–Ga–Se glasses, but among like tellurides it did worse than assuming none. Other temperatures are unchecked, and many such glasses soften or crystallise below 600 K.", "numerical_tests": "In tests on about ten chalcogenide cells, another k-point moved the value at 300 K by up to 4%, and the recommended 500 eV by about 1% at most. Leaving out the Born charges' forces lowered it by 2 to 6%. VASP's force constants, with our own sum, gave 7% more in one cell. Twice the atoms moved GeSe₂'s by −1 ± 3%.", "at_300_k_w_per_m_k": 0.165, "its_standard_error_over_the_cells": 0.004, "by_cell_at_300_k_w_per_m_k": {"1": 0.162, "2": 0.175, "3": 0.164, "4": 0.15, "5": 0.172, "6": 0.168}, "thermal_diffusivity_at_300_k_mm2_per_s": 0.128, "by_temperature_w_per_m_k": {"100 K": 0.151, "150 K": 0.159, "200 K": 0.163, "250 K": 0.164, "300 K": 0.165, "400 K": 0.166, "500 K": 0.167, "600 K": 0.167}}, "minimum_thermal_conductivity": {"method": "Cahill and Pohl's formula, for comparison, with the speeds of sound from Voigt's averages of VASP's r²SCAN+rVV10 elastic constants. For those a learned potential proposed how the ions follow a strain.", "known_error": "It reads high. For about 35 chalcogenides, the value at 300 K was a median 1.3 times the measured one, and 1.1 to 2.1 for eight in ten. Such cells' Young's moduli average about 14% under the measured ones, so the speeds are probably a little low.", "longitudinal_and_transverse_speeds_km_per_s": [2.75, 1.56], "at_300_k_w_per_m_k": 0.32, "at_high_temperature_w_per_m_k": 0.33}, "thermodynamics": {"method": "Our harmonic sums over the same r²SCAN+rVV10 modes of our DFT code, at constant volume.", "known_error": "They weren't checked against measurements. They leave out anharmonicity, expansion, the glass transition and the configurational entropy.", "heat_capacity_j_per_g_k": {"100 K": 0.188, "150 K": 0.218, "200 K": 0.231, "250 K": 0.238, "300 K": 0.242, "400 K": 0.246, "500 K": 0.248, "600 K": 0.249}, "vibrational_entropy_at_300_k_j_per_k_and_mole_of_atoms": 43.0, "zero_point_energy_mev_per_atom": 23.2}, "vibrations": {"method": "Our sums over the same harmonic r²SCAN+rVV10 modes and Allen–Feldman diffusivities of our DFT code, with the cells pooled. A participation ratio is 1 where all atoms share a mode's energy equally.", "known_error": "They weren't checked against measurements. In four cells of various glasses, VASP's wavenumbers agreed within about 5 cm⁻¹ (root mean square). So small a cell describes the lowest band poorly, and overstates a localised mode's participation ratio.", "columns": ["per cent of the modes", "their mean diffusivity in mm²/s", "per cent of the conductivity at 300 K", "their mean participation ratio at Γ", "per cent of the infrared intensity at Γ, by the Born charges of cells 1, 2, 3, 5 and 6"], "by_wavenumber_per_cm": {"0 to 20": [1.2, 0.847, 8.1, 0.2, 0.1], "20 to 40": [7.9, 0.334, 21.5, 0.4, 1.2], "40 to 60": [13.2, 0.239, 25.5, 0.47, 3.2], "60 to 80": [14.0, 0.185, 20.8, 0.5, 3.9], "80 to 100": [9.4, 0.119, 8.9, 0.43, 4.6], "100 to 120": [5.9, 0.061, 2.8, 0.26, 5.3], "120 to 140": [7.6, 0.048, 2.9, 0.26, 7.2], "140 to 160": [6.1, 0.03, 1.4, 0.19, 10.1], "160 to 180": [7.6, 0.037, 2.1, 0.19, 18.2], "180 to 200": [8.1, 0.044, 2.7, 0.2, 17.4], "200 to 220": [8.0, 0.037, 2.2, 0.17, 15.1], "220 to 240": [5.6, 0.021, 0.8, 0.11, 7.3], "240 to 260": [3.7, 0.009, 0.2, 0.06, 4.7], "260 to 280": [1.5, 0.004, 0.0, 0.05, 1.7], "280 to 300": [0.2, 0.0, 0.0, 0.04, 0.1], "300 to 320": [0.1, 0.0, 0.0, 0.03, 0.0]}}, "dielectric_response": {"method": "Perturbation theory in r²SCAN+rVV10 by our DFT code, on one shifted k-point, with the ions' part from the harmonic modes at Γ. One soft mode can dominate that part in a cell, so these are medians over cells 1, 2, 3, 5 and 6.", "known_error": "These weren't checked against measurements, and defect levels in a quenched cell's gap can inflate them. In 99 chalcogenide cells the electronic constant was a median 6% above that of a method in VASP, and the static one 9%. In cells 1, 2, 3, 5 and 6, the program warned that the k-points may be too few for this response.", "electronic_dielectric_constant": 13.6, "static_dielectric_constant": 20.3, "mean_born_charges_e": {"As": -0.87, "Ga": 2.31, "Ge": 1.65, "Te": -1.75}}, "run_times": ["r²SCAN+rVV10 relaxation, perturbation theory with a field and Allen–Feldman sums in our DFT code, 5 runs (100 atoms): 3,387 to 4,414 s each on 16 vCPUs (AMD EPYC).", "r²SCAN+rVV10 relaxation, perturbation theory and Allen–Feldman sums in our DFT code (100 atoms): 4,471 s on 16 vCPUs (AMD EPYC)."]}